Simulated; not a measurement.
{"formula": "CsTmCdTe3", "space_group": "Cmcm", "property": "refractive index and optical absorption", "method": {"name": "r²SCAN+rVV10 by independent particles, moved to HSE06's gap, without excitons, local fields, phonons or spin–orbit coupling", "program": "our DFT code"}, "notes": ["If p, d or f levels of Te form a band edge, spin–orbit coupling mixes them, which can brighten a weak or forbidden transition, though not one that parity forbids, and can shrink the spread between polarisations. The 4f electrons of Tm are held in the core, so every transition from or to them is missing, and the real crystal can absorb light below these onsets.", "The onsets share the error of HSE06's gap. In our tests on six semiconductors with 4f electrons in the core, HSE06's gap was narrower than the measured one, mostly an edge of absorption, by 0.35 eV on average and by up to 0.6.", "The remaining notes are on the crystal's structure and ground state.", "Tm is calculated as trivalent, with its 4f electrons held in the core, so their moment and levels are left out. Its PAW file is pslibrary's, regenerated with an added f projector that was set by agreement with VASP.", "Tm's empty 4f level may really lie below the conduction band, and narrow the gap.", "The gap in r²SCAN+rVV10 is typically 20 to 30% too narrow, by our tests.", "With spin–orbit coupling a gap in r²SCAN+rVV10 is usually too narrow, so it needn't be nearer the real one than the gap without.", "The ground state's values with spin–orbit coupling are our DFT code's without it, plus the changes that VASP finds in r²SCAN, since our DFT code can't add it with our PAW files that hold 4f electrons in the core."], "caution": "Some of these results are doubtful; see the notes after them.", "structure": {"cell": {"a": 4.453, "b": 16.736, "c": 11.683}, "sites": [["Cs", "4c", 0, 0.2509, 0.25], ["Tm", "4a", 0, 0, 0], ["Cd", "4c", 0, 0.5418, 0.25], ["Te", "4c", 0, 0.9363, 0.25], ["Te", "8f", 0, 0.3766, 0.5427]], "relaxed_in": "r²SCAN+rVV10", "starting_structure": "a measured one from the Crystallography Open Database"}, "values": {"refractive_index_at_long_wavelengths": 2.53, "electronic_permittivity": 6.4, "refractive_index_at_589_nm": 2.79, "refractive_index_at_589_nm_by_polarisation": {"along a": 2.86, "along b": 2.62, "along c": 2.87}, "birefringence_at_long_wavelengths": 0.175, "birefringence_at_589_nm": 0.254, "abbe_number": null, "onset_of_direct_absorption_at_1_per_μm_eV": 2.37, "onset_above_band_gap_eV": 0.17, "onset_of_direct_absorption_at_10_per_μm_eV": 3.06, "direct_absorption_at_589_nm_per_μm": 0, "efficiency_of_an_ideal_solar_cell_0.5_μm_thick_by_direct_absorption_percent": 12.7}, "ground_state": {"method": "r²SCAN+rVV10", "program": "our DFT code", "energy_above_hull_meV_per_atom": 0, "magnetic_order_without_4f_moments": "none"}, "notes_on_the_results": {"notes": ["Every transition is moved up by 0.37 eV, which makes the least direct gap 2.27 eV, as in HSE06. The band gap in HSE06 is 2.20 eV, and without phonons nothing is absorbed between the two.", "The transition across r²SCAN+rVV10's least direct gap, at Γ, is weak: its Kane energy 2|p|²/m is 0.03 eV, as a mean over polarisations (0.08 along a, 0.00 along b and 0.00 along c). The first transition at that point whose mean Kane energy is 1 eV or more lies 0.34 eV higher.", "Some polarisation reaches 1 per μm at 2.32 eV, and at 2.93 eV all of them do, a spread of 0.61 eV. By axis, it is first reached at 2.32 eV along a, 2.62 eV along b and 2.93 eV along c.", "Up to 9 eV, the mean ε₂, smoothed, has peaks of 11 at 3.9 eV, 9.8 at 4.6 eV and 8.7 at 6.2 eV.", "The mean index rises by 0.2610 from 656 to 486 nm, for an Abbe number of 6.9, which doesn't count, since the crystal absorbs at or near those wavelengths.", "Sunlight (AM1.5G) offers 10.7 mA/cm² above the band gap of 2.20 eV, of which a film 500 nm thick on a mirror, with no reflection at its front, absorbs 7.3 by direct transitions. With only the radiative loss of a perfect absorber with that gap, a film's efficiency would be 12.7%.", "Spin–orbit coupling, which is left out, narrows the least direct gap by an estimated 0.25 eV, and may move the onsets by as much. The absorption at 589 nm could then be much stronger.", "The remaining notes are on the crystal's structure and ground state.", "The ground state's band edges weren't searched for again with spin–orbit coupling, so its gap with that may be too wide."], "on_the_method": {"known_error": "We have no test with 4f electrons held in the core, and in our tests on 54 other crystals with direct gaps over 1.2 eV, it missed the refractive index measured below the gap by 3% on average."}}, "run_times": {"this_property": ["Our DFT code, HSE06 single point with band energies (12 atoms, 24 k-points, bands at 3 k-points): 4.9 min on 16 vCPUs (Intel Xeon).", "Our DFT code, r²SCAN+rVV10 single point with independent-particle optics, 2 runs (12 atoms, 40 k-points): 35 s (1 k-point for the optics, 35 empty bands) and 9.7 min (84 empty bands) on 4 vCPUs (AMD EPYC).", "Together these used 2.0 vCPU-hours."]}}